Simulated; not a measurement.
{"reaction": "Hf(iBu)4 → HfH(iBu)3 + Me2C=CH2", "what": "β-Hydride elimination from iBu in tetraisobutylhafnium, in the gas", "ligands": {"iBu": "isobutyl"}, "about": "Each species is calculated as one uncharged molecule in vacuum, in its lowest form found, whatever its form in a real solid, liquid or vapour. Molecules are chosen to fill series, and some have never been made.", "series": ["β-Hydride elimination from iBu in M(iBu)4, in the gas", "β-Hydride elimination from X in HfX4, in the gas", "β-Hydride elimination from iBu in Hf(iBu)Z3, in the gas"], "method": {"program": "The DFT code, in Gaussian basis sets, with all electrons and scalar relativity (X2C).", "structures": "Shapes, conformers and spins were searched with the learned potential OrbMol-v2. The lowest few of each spin were then relaxed in PBE0-D3(BJ), which also gave the harmonic vibrations. That used x2c-TZVPPall on C and H, and the energies' basis on other atoms.", "energies": "Single points on those structures, each with a search for lower electronic states, in x2c-TZVPPall (quadruple zeta from K on) with added diffuse functions, and with no counterpoise correction. Open shells are unrestricted, and so is a singlet where that lowers it. Each species has the spin that is lowest in ωB97M-V, which is the main method. ωB97M(2) is a double hybrid.", "thermal_terms": "An ideal gas at 1 bar, of rigid rotors with PBE0-D3(BJ)'s unscaled harmonic vibrations. The entropy of modes under about 100 cm⁻¹ is damped by Grimme's formula. Only one conformer counts, so entropies and free energies of floppy molecules are rough. All the methods share these terms, and the spin–orbit shift.", "charges_and_bond_orders": "Intrinsic charges and spin populations come from the DFT code's own form of intrinsic atomic orbitals, and bond orders are Wiberg–Mayer indices in similar orbitals.", "spin_orbit_coupling": "Its shift is that of self-consistent two-component PBE0, in a triple-zeta basis with spin–orbit core potentials on heavy atoms. A light degenerate radical has its first-order lowering instead, and a free F, Cl or Br atom has its hydride's shift plus that lowering (an atom's from the DFT code's built-in PBE atom)."}, "check_against_measurements": "This kind of step is unchecked, as the check had no such case. On 16 measured enthalpies of reductive elimination (of H2, CH4, SiH4 or a halogen, mostly from groups 13 and 14), ωB97M-V is off by a mean of 11 kJ/mol (3.7%), and passes the marks that were set beforehand.", "check_of_the_search": "Of 139 random reactions that were searched again, with 2.5 times the effort and other random starts, 0 of 263 species and 2 of 32 saddles came out over 4 kJ/mol lower. The largest fall in a barrier was 41 kJ/mol (13%). The reaction enthalpies moved by a mean of 0.1 kJ/mol (0.04%). That leaves out 1 whose repeat hadn't ended.", "products_less_reactants": {"enthalpy_at_298_K_kJ_per_mol": {"ωB97M-V": 114.8, "PBE0-D3(BJ)": 122.4, "r²SCAN-D4": 115.8, "ωB97M(2)": 119.6}, "agreement": "The 4 values agree on its sign. They span 8 kJ/mol, or 7% of ωB97M-V's.", "its_parts_kJ_per_mol": {"ωB97M-V electronic energy": 130.9, "spin–orbit shift": 0.1, "PBE0-D3(BJ) zero-point energy": -16.6, "heating to 298 K": 0.4}, "PBE0-D3(BJ)_entropy_at_298_K_J_per_mol_K": 186, "ωB97M-V_Gibbs_energy_at_1_bar_kJ_per_mol": {"298 K": 59, "500 K": 19, "700 K": -22}, "D3(BJ)_dispersion's_part_of_PBE0's_value_kJ_per_mol": 22.8}, "barrier": {"path": "One step, in the reactant's spin, in which a hydrogen moves from the ligand's β carbon to the centre, through a four-membered ring. No other mechanism was searched, and one may be faster.", "search": "It's the lowest found in 48 tries with the learned potential OrbMol-v2, refined in PBE0-D3(BJ). It was followed downhill to both sides in PBE0-D3(BJ) too.", "check_against_measurements": "This reaction counts as unchecked, as the check had too few cases like it. A check on 9 measured activation energies (of β-hydride elimination from alkyls of B, Al and Ga, and of the decay of SiH4, Si2H6 and GeH4) missed its marks, as only 5 gave a saddle in PBE0. With ωB97M-V added for such saddles, 9 of the same cases give one, and ωB97M-V is off by a mean of 10 kJ/mol (6.3%), and most on Si2H6, whose saddle lies under its products. Its changes between like molecules are 83% off, and too few are clear for a verdict.", "notes": ["In enthalpy the saddle lies below the separate products, so parting those takes more than this barrier."], "from_the_separate_reactants_to_the_saddle_without_tunnelling": {"enthalpy_at_298_K_kJ_per_mol": {"ωB97M-V": 96.1, "PBE0-D3(BJ)": 100.8, "r²SCAN-D4": 94.9, "ωB97M(2)": 97.3}, "agreement": "The 4 values agree on its sign. They span 6 kJ/mol, or 6% of ωB97M-V's.", "its_parts_kJ_per_mol": {"ωB97M-V electronic energy": 108.0, "spin–orbit shift": 0.3, "PBE0-D3(BJ) zero-point energy": -10.3, "heating to 298 K": -1.9}, "PBE0-D3(BJ)_entropy_at_298_K_J_per_mol_K": -16, "ωB97M-V_Gibbs_energy_at_1_bar_kJ_per_mol": {"298 K": 101, "500 K": 103, "700 K": 104}, "D3(BJ)_dispersion's_part_of_PBE0's_value_kJ_per_mol": -2.7}, "saddle_in_PBE0-D3(BJ)": {"imaginary_wavenumber_cm⁻¹": 109, "breaking": [{"bond": "C–H", "length_Å": 2.043, "order": 0.12}, {"bond": "Hf–C", "length_Å": 2.504, "order": 0.31}], "forming": [{"bond": "Hf–H", "length_Å": 1.869, "order": 0.67}], "moving_hydrogen's_intrinsic_charge_e": -0.27, "centre's_intrinsic_charge_e": 1.35, "atoms_Å": "Hf 0.000 0.000 0.000; C -0.987 1.059 4.383; C -1.167 0.901 2.879; C -1.525 2.240 2.243; C 0.061 0.291 2.200; H -1.885 1.465 4.859; H -0.757 0.101 4.854; H -0.157 1.739 4.595; H -2.019 0.223 2.726; H -0.697 2.946 2.357; H -1.728 2.149 1.171; H -2.408 2.684 2.709; H 0.930 0.941 2.396; H 0.316 -0.674 2.666; C 1.841 3.495 -2.464; C 0.879 2.346 -2.185; C 1.073 1.235 -3.208; C 1.005 1.819 -0.760; H 2.877 3.157 -2.371; H 1.695 4.310 -1.752; H 1.710 3.897 -3.473; H -0.143 2.722 -2.300; H 2.062 0.779 -3.106; H 0.326 0.446 -3.078; H 0.985 1.609 -4.231; H 0.764 2.616 -0.041; H 2.067 1.567 -0.558; C -2.548 -1.231 -2.193; C -2.543 -0.915 -0.729; C -3.636 -0.012 -0.249; C -1.841 -1.691 0.145; H -1.654 -1.777 -2.495; H -3.415 -1.866 -2.407; H -2.632 -0.328 -2.795; H -1.358 0.715 -1.067; H -3.492 0.290 0.788; H -3.719 0.880 -0.868; H -4.584 -0.558 -0.309; H -1.260 -2.536 -0.208; H -2.024 -1.628 1.214; C 3.623 -2.561 -1.321; C 2.858 -1.378 -0.739; C 3.384 -1.043 0.650; C 1.349 -1.629 -0.703; H 4.698 -2.364 -1.369; H 3.276 -2.794 -2.330; H 3.473 -3.453 -0.705; H 3.050 -0.513 -1.385; H 3.183 -1.865 1.344; H 4.463 -0.871 0.641; H 2.915 -0.145 1.064; H 1.000 -1.937 -1.702; H 1.163 -2.502 -0.053"}}, "rates": {"method": "Transition-state theory for this one path, with no tunnelling or recrossing. It's capped where the step or its reverse would outrun the collisions of hard spheres 5 Å across. It's the forward rate alone, in the high-pressure limit, so a small molecule at a reactor's pressure can be far slower, and a surface far faster. The rates aren't checked against measurements, and an error of 10 kJ/mol changes one 8-fold at 300 °C. The methods share their entropies, whose error can be tenfold too, and isn't in the spread.", "200 °C": {"log10_of_the_rate_per_s": {"ωB97M-V": 1.7, "PBE0-D3(BJ)": 1.2, "r²SCAN-D4": 1.8, "ωB97M(2)": 1.5}, "spread_across_methods_in_powers_of_ten": 0.6, "in_ωB97M-V": {"set_by": "the saddle", "ΔH_kJ_per_mol": 96, "log10_of_the_prefactor_of_exp(−ΔH/RT)_per_s": 12.2}}, "300 °C": {"log10_of_the_rate_per_s": {"ωB97M-V": 3.7, "PBE0-D3(BJ)": 3.2, "r²SCAN-D4": 3.8, "ωB97M(2)": 3.5}, "spread_across_methods_in_powers_of_ten": 0.5, "in_ωB97M-V": {"set_by": "the saddle", "ΔH_kJ_per_mol": 95, "log10_of_the_prefactor_of_exp(−ΔH/RT)_per_s": 12.3}}, "400 °C": {"log10_of_the_rate_per_s": {"ωB97M-V": 5.1, "PBE0-D3(BJ)": 4.7, "r²SCAN-D4": 5.2, "ωB97M(2)": 5.0}, "spread_across_methods_in_powers_of_ten": 0.5, "in_ωB97M-V": {"set_by": "the saddle", "ΔH_kJ_per_mol": 95, "log10_of_the_prefactor_of_exp(−ΔH/RT)_per_s": 12.4}}}, "species": [{"species": "Hf(iBu)4", "name": "tetraisobutylhafnium", "formula": "C16H36Hf", "spin": "singlet", "starts_relaxed": {"by the learned potential": 60, "by DFT, until clearly higher": 2}, "in_PBE0-D3(BJ)": {"bonds_to_the_centre": [{"ligand": "iBu", "count": 4, "distances_Å": {"Hf–C": 2.206}, "bond_order": 0.86, "relaxed_force_constant_N_per_m": 184, "ligand's_intrinsic_charge_e": -0.36}], "angles_degrees": {"C–Hf–C": [108, 109, 113]}, "centre's_charge_e": {"intrinsic": 1.47, "Bader": 2.27}, "dipole_moment_D": 0.28, "highest_filled_level_eV": -6.73, "orbital_gap_eV": 6.26, "zero_point_energy_kJ_per_mol": 1256.8, "entropy_at_298_K_J_per_mol_K": 729, "strongest_harmonic_infrared_bands_[cm⁻¹,km/mol]": [[1192, 96], [3018, 87], [3025, 212], [3088, 184], [3112, 324]], "atoms_Å": "Hf 0.000 0.000 0.000; C -0.135 -0.483 4.579; C 0.042 -0.873 3.117; C -0.793 -2.106 2.796; C -0.298 0.278 2.168; H 0.139 -1.301 5.252; H 0.480 0.383 4.831; H -1.177 -0.219 4.778; H 1.097 -1.139 2.973; H -1.859 -1.881 2.885; H -0.618 -2.469 1.778; H -0.569 -2.931 3.476; H -1.354 0.562 2.311; H 0.280 1.176 2.443; C 0.754 3.529 -2.847; C 0.176 2.220 -2.323; C 0.578 1.063 -3.230; C 0.587 1.943 -0.875; H 1.847 3.488 -2.848; H 0.455 4.369 -2.217; H 0.425 3.736 -3.869; H -0.917 2.307 -2.359; H 1.660 0.903 -3.193; H 0.094 0.124 -2.940; H 0.306 1.252 -4.271; H 0.269 2.768 -0.222; H 1.690 1.939 -0.817; C -4.130 -0.592 -1.973; C -2.871 0.132 -1.511; C -3.232 1.269 -0.563; C -1.863 -0.816 -0.862; H -3.887 -1.395 -2.672; H -4.645 -1.041 -1.119; H -4.829 0.089 -2.468; H -2.404 0.575 -2.400; H -2.358 1.870 -0.291; H -3.964 1.948 -1.006; H -3.663 0.874 0.362; H -1.602 -1.630 -1.555; H -2.349 -1.316 -0.004; C 4.076 -2.010 -0.710; C 3.063 -0.914 -0.402; C 3.434 -0.202 0.893; C 1.631 -1.450 -0.338; H 5.092 -1.613 -0.782; H 3.839 -2.510 -1.651; H 4.065 -2.768 0.079; H 3.120 -0.178 -1.215; H 3.372 -0.893 1.739; H 4.453 0.191 0.858; H 2.768 0.640 1.108; H 1.394 -2.005 -1.259; H 1.568 -2.198 0.472"}}, {"species": "HfH(iBu)3", "name": "hydridotriisobutylhafnium", "formula": "C12H28Hf", "spin": "singlet", "starts_relaxed": {"by the learned potential": 60, "by DFT, until clearly higher": 2}, "in_PBE0-D3(BJ)": {"bonds_to_the_centre": [{"ligand": "H", "count": 1, "distances_Å": {"Hf–H": 1.86}, "bond_order": 0.86, "relaxed_force_constant_N_per_m": 160, "ligand's_intrinsic_charge_e": -0.34}, {"ligand": "iBu", "count": 3, "distances_Å": {"Hf–C": 2.193}, "bond_order": 0.87, "relaxed_force_constant_N_per_m": 186, "ligand's_intrinsic_charge_e": -0.36}], "angles_degrees": {"C–Hf–C": [108, 109, 110], "C–Hf–H": [109, 110, 111]}, "centre's_charge_e": {"intrinsic": 1.42, "Bader": 2.25}, "dipole_moment_D": 1.3, "highest_filled_level_eV": -6.96, "orbital_gap_eV": 6.28, "zero_point_energy_kJ_per_mol": 956.9, "entropy_at_298_K_J_per_mol_K": 625, "strongest_harmonic_infrared_bands_[cm⁻¹,km/mol]": [[584, 195], [1658, 414], [3030, 122], [3102, 92], [3114, 227]], "atoms_Å": "Hf 0.000 0.000 0.000; H -1.426 -0.109 -1.189; C -1.152 3.276 0.864; C -0.392 2.540 1.959; C -0.792 3.069 3.331; C -0.603 1.029 1.841; H -1.003 4.356 0.928; H -0.840 2.964 -0.138; H -2.225 3.081 0.946; H 0.677 2.750 1.825; H -1.856 2.890 3.512; H -0.614 4.145 3.415; H -0.233 2.569 4.124; H -0.111 0.506 2.677; H -1.680 0.806 1.953; C 4.112 1.639 -1.236; C 3.091 0.744 -0.544; C 3.281 0.791 0.968; C 1.653 1.112 -0.916; H 3.974 2.680 -0.929; H 5.136 1.348 -0.987; H 4.001 1.595 -2.321; H 3.279 -0.286 -0.871; H 4.305 0.540 1.253; H 3.066 1.793 1.351; H 2.620 0.089 1.488; H 1.507 1.051 -2.007; H 1.478 2.171 -0.659; C -0.755 -2.746 2.355; C 0.679 -2.627 1.856; C 1.372 -3.983 1.908; C 0.717 -2.014 0.456; H -0.795 -3.180 3.356; H -1.255 -1.775 2.398; H -1.338 -3.391 1.690; H 1.216 -1.957 2.540; H 0.868 -4.693 1.246; H 2.411 -3.906 1.581; H 1.363 -4.400 2.918; H 0.127 -2.646 -0.236; H 1.745 -2.038 0.056"}}, {"species": "Me2C=CH2", "name": "isobutene", "formula": "C4H8", "smiles": "C=C(C)C", "spin": "singlet"}], "run_times": ["search over shapes, conformers and spins, with the learned potential OrbMol-v2, 3 runs (12 to 53 atoms): 18 to 1,512 s each on 4 vCPUs (AMD EPYC, Intel Xeon).", "PBE0-D3(BJ) relaxations and vibrations, in the DFT code (53 atoms): 852 s on 32 vCPUs (AMD EPYC).", "single points in four functionals, with PBE0's charges and bond orders, in the DFT code, 2 runs (53 atoms): 270 to 339 s each on 32 vCPUs (AMD EPYC).", "PBE0-D3(BJ) relaxations and vibrations, in the DFT code (41 atoms): 894 s on 16 vCPUs (AMD EPYC).", "single points in four functionals, with PBE0's charges and bond orders, in the DFT code (41 atoms): 351 s on 16 vCPUs (AMD EPYC).", "PBE0-D3(BJ) relaxations and vibrations, in the DFT code (12 atoms): 16 s on 4 vCPUs (AMD EPYC).", "single points in four functionals, with PBE0's charges and bond orders, in the DFT code (12 atoms): 53 s on 4 vCPUs (AMD EPYC).", "PBE0 single points without and with spin–orbit coupling, in the DFT code, 3 runs (41 to 53 atoms): 50 to 66 s each on 16 vCPUs (AMD EPYC).", "PBE0 single points without and with spin–orbit coupling, in the DFT code (12 atoms): 4 s on 4 vCPUs (AMD EPYC).", "search for the saddle point, with the learned potential OrbMol-v2 (53 atoms): 3,437 s on 4 vCPUs (AMD EPYC).", "PBE0-D3(BJ) saddle search and vibrations, in the DFT code (53 atoms): 1,344 s on 32 vCPUs (AMD EPYC)."]}